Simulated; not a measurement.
{"material": "amorphous Si₅₂B₄₈ oxynitride with 21% N", "nominal_atomic_percent": {"B": 18.51, "N": 12.9, "O": 48.53, "Si": 20.06}, "how_its_cells_were_made": "The learned potential PET-MAD-S 1.6 cooled 6 melts of about 101 atoms (starting temperature 4000 to 4400 K) at 110 to 120 K/ps, with its pressure corrected to DFT's, to 45% of their starting temperature, and then to 300 K in a few ps. VASP, in r²SCAN+rVV10 without spin, then relaxed each glass's atoms and volume at 0 K. Springs kept the hot anions from pairing. So fast a quench leaves more disorder than a real glass has, and the composition may really crystallise or unmix.", "caution": "Some of these results are doubtful; see the notes after them.", "cell": "Number 2 of 6. One cell's values scatter about the glass's.", "atoms_in_the_cell": {"B": 19, "N": 13, "O": 49, "Si": 20}, "structure": {"method": "A learned potential's quench, last relaxed in r²SCAN+rVV10 by our DFT code.", "cubic_cell_side_angstrom": 10.984, "positions_angstrom": {"B": [[1.53, 8.03, 5.05], [10.93, 9.68, 5.35], [10.36, 7.01, 3.97], [2.28, 8.92, 0.06], [2.53, 5.93, 4.92], [8.32, 8.21, 3.15], [1.63, 6.52, 0.34], [5.11, 0.09, 2.15], [2.81, 1.79, 4.74], [0.45, 9.08, 7.1], [9.1, 10.25, 6.88], [2.94, 3.71, 7.71], [9.55, 10.21, 3.45], [4.49, 5.82, 8.22], [7.71, 0.19, 8.64], [3.18, 7.7, 1.92], [2.07, 5.89, 8.2], [1.13, 7.87, 9.14], [0.06, 4.59, 10.28]], "N": [[4.02, 2.6, 4.74], [8.24, 9.97, 8.01], [4.28, 7.92, 2.89], [3.19, 5.1, 8.07], [10.12, 9.34, 6.5], [1.57, 7.77, 10.54], [0.91, 9.16, 8.46], [9.66, 4.99, 9.92], [4.51, 1.16, 2.51], [1.09, 6.71, 8.33], [2.54, 6.44, 1.52], [1.22, 9.17, 5.82], [2.77, 7.32, 5.17]], "O": [[9.12, 0.44, 6.14], [1.83, 2.07, 3.84], [3.93, 2.84, 7.48], [6.03, 3.45, 3.05], [3.24, 10.38, 7.75], [5.52, 7.36, 5.01], [9.41, 7.38, 3.06], [8.48, 9.42, 3.78], [5.75, 9.98, 1.82], [6.65, 1.99, 0.95], [0.93, 5.39, 10.98], [5.09, 0.77, 6.44], [1.38, 0.95, 8.91], [10.3, 2.1, 7.85], [7.07, 5.72, 10.43], [7.29, 0.32, 9.94], [10.83, 2.27, 2.31], [0.52, 3.33, 9.92], [2.52, 10.06, 10.32], [2.62, 0.75, 5.6], [6.17, 3.25, 6.41], [7.9, 4.9, 7.85], [9.53, 10.88, 2.26], [3.65, 3.73, 2.08], [4.18, 9.58, 5.27], [3.26, 5.32, 3.96], [8.34, 2.16, 2.88], [5.3, 5.92, 7.15], [9.16, 1.57, 0.37], [10.69, 10.31, 4.19], [2.85, 8.87, 1.29], [7.24, 7.78, 6.8], [8.05, 4.21, 1.28], [7.78, 1.39, 7.98], [1.53, 5.3, 5.61], [1.64, 3.28, 7.62], [7.65, 3.14, 9.91], [7.12, 7.85, 2.62], [9.16, 7.19, 8.37], [10.06, 5.98, 4.8], [1.17, 4.43, 2.71], [4.76, 6.41, 9.41], [8.62, 3.09, 6.07], [5.53, 7.63, 0.57], [10.86, 3.5, 4.8], [6.86, 8.11, 9.38], [10.36, 4.97, 7.14], [7.23, 5.43, 5.47], [0.61, 7.62, 4.06]], "Si": [[7.66, 1.72, 10.7], [9.35, 5.56, 8.3], [7.23, 3.02, 2.08], [8.14, 4.52, 10.65], [4.86, 2.37, 6.22], [7.47, 4.16, 6.45], [3.77, 10.79, 6.27], [6.35, 6.63, 6.13], [8.98, 1.81, 6.97], [4.17, 8.1, 4.59], [2.02, 10.44, 8.83], [4.54, 2.74, 3.07], [2.69, 4.97, 2.48], [5.7, 8.34, 2.01], [0.7, 2.39, 8.6], [9.5, 1.47, 1.95], [0.66, 3.07, 3.43], [10.94, 4.91, 5.63], [7.93, 8.26, 8.18], [6.08, 6.96, 10.2]]}}, "density": {"method": "The volume that VASP's r²SCAN+rVV10 gave after the learned potential's quench.", "known_error": "It was 4% from the measured density (root mean square) in 45 oxide glasses and dense films.", "g_per_cm3": 2.17}, "thermal_conductivity": {"method": "Calculated by the harmonic theory of Allen and Feldman, in r²SCAN+rVV10 without spin, by our plane-wave PAW DFT code. That relaxed the cell's atoms again at its volume, to 0.003 eV/Å, and found its force constants by perturbation theory, at 500 eV and Γ. They were interpolated to 4×4×4 wavevectors, with the long-ranged forces of the Born charges. A mode's diffusivity sums its couplings to the others by the heat flux, and we gave that sum's delta function a Gaussian's standard deviation of 1.8 meV, which is four spacings of the lower half of the modes. The modes have Bose–Einstein statistics, and the structure is frozen at every temperature. Anharmonicity, the long free paths of sound waves, any electrons' heat and a film's interfaces are left out.", "known_error": "It usually reads low, and it failed its check on films. For about 55 bulk oxide glasses at room temperature, it gave a median 0.8 of the measured value, and 0.65 to 1.1 for eight in ten. About a quarter of those were measured as diffusivities, which we multiplied by our own heat capacities. For 19 oxide and nitride films the median was 0.8 too, but that range was 0.5 to 1.6, and it predicted the changes between one laboratory's films no better than assuming none. In–Zn and In–Ga–Zn oxides read 0.45 to 0.75, and no oxide of Hf or Zr could be checked. Other temperatures are nearly unchecked, and the cold values can be much lower still, as Si₃N₄'s was at 100 K.", "at_300_k_w_per_m_k": 0.846, "along_x_y_and_z_at_300_k_w_per_m_k": [0.836, 0.941, 0.76], "by_temperature_w_per_m_k": {"100 K": 0.385, "150 K": 0.549, "200 K": 0.673, "250 K": 0.77, "300 K": 0.846, "400 K": 0.955, "500 K": 1.03, "600 K": 1.07}}, "dielectric_response": {"method": "Perturbation theory in r²SCAN+rVV10 by our DFT code, on a shifted 2×2×2 mesh, with the ions' part from the harmonic modes at Γ. One soft mode can dominate that part in a cell.", "known_error": "These weren't themselves checked against measurements. In 356 oxide cells both constants were a median 2% above those of a method in VASP, whose static constant erred by about 25% against measured oxides. That one was 1.6 to 1.8 times too high for five of nine films with much La or Zr, and only 0.4 to 0.6 of the four highest measured constants, those of Nb₂O₅, SrTa₂O₆, LaLuO₃ and a bismuth borate.", "electronic_dielectric_constant": 2.41, "static_dielectric_constant": 4.17, "mean_born_charges_e": {"B": 2.05, "N": -1.87, "O": -1.65, "Si": 3.32}}, "notes_on_the_results": {"caution": ["In this cell, as last relaxed in r²SCAN+rVV10 by our DFT code, boron has only two neighbours within 2 Å at 2 of 19 sites. The learned potential's fast quench often leaves such atoms, which a real glass needn't have. In r²SCAN+rVV10, cells with them typically have a harmonic mode at 1,800 to 2,100 cm⁻¹, which cells without them lack."]}, "run_times": ["r²SCAN+rVV10 relaxation, perturbation theory with a field and Allen–Feldman sums in our DFT code (101 atoms): 293 s on 16 vCPUs (AMD EPYC)."]}